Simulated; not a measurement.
{"formula": "Sr2FeF7", "space_group": "P2_1/c", "property": "orbital make-up of the electronic states", "method": {"name": "r²SCAN+U (U = 2.5 eV on Fe), with Löwdin's projections of the states", "program": "our DFT code", "known_error": "In our tests on eleven compounds of Cr to Ni, VASP's U, which acts on other orbitals than our DFT code's, gave the d states 1 to 9 points more of the valence edge, in one made the lowest empty state another band's, and moved the d states' centre up by up to 0.4 eV and the anion's p down by up to 0.6 in the five where those were compared, while another choice of orbitals often changes a share by 10 to 60% of itself."}, "notes": ["Our DFT code projects the states on free atoms' orbitals, made orthogonal by Löwdin's method, and our own script averages over energy, so counts and shares are approximate.", "A shell's centre is the mean energy of the middle 80% of its filled states, over all its element's atoms, and its marks are the means around their 10% and 90% points. Its count includes its share of the bonds, so a formally empty shell has one too.", "What a shell has below the lowest energy that is counted, as in the 2s bands of N, O and F, is left out, so its count can be short.", "Energies are from the valence-band top, and states are counted down to −12 eV. A shell may have gaps between its marks, so its centre is a mean and needn't be a level. Weight in a distant band can pull a mark far out, and the centre too.", "The U lowers the filled states of the shell that it acts on and raises the empty ones, so these figures depend on its size.", "The shares of the highest filled and the lowest empty state are means over any states that are degenerate with them. Those within 0.3 eV can differ, since a flatter band nearby can outweigh that state.", "The rest of the states lies in shells that aren't named, such as most elements' outer s, or in no orbital, as between the atoms. Most metals' empty p shells aren't projected on, so their neighbours' counts and shares take in part of that weight.", "The empty d shell of Sr is projected on for the shares, and not for the counts.", "The d shell of Sr is wide enough to take in part of the neighbours' states, so its weight in the filled states can be too high.", "The remaining notes are on the crystal's structure and ground state.", "In our tests on five chlorides and bromides, the gap in r²SCAN with a U was up to 1.5 eV too narrow. We have tested no fluoride, whose gap may be several eV too narrow.", "r²SCAN+U can choose the wrong magnetic order, or give one to a crystal that really has none."], "caution": "The crystal's structure or ground state is in some doubt; see the notes after the results.", "values": {"filled_shells": {"Fe 3d": {"electrons_per_atom": 5.5, "centre_eV": -4.82, "lower_mark_eV": -5.6, "upper_mark_eV": -1.1}, "F 2p": {"electrons_per_atom": 5.7, "centre_eV": -1.48, "lower_mark_eV": -3.0, "upper_mark_eV": -0.3}}, "shares_within_0.3_eV_of_the_valence_band_top_percent": {"F 2p": 90, "Fe 3d": 8, "Sr 4d": 1, "the rest": 1}, "shares_within_0.3_eV_of_the_conduction_band_bottom_percent": {"Fe 3d": 92, "F 2p": 7, "the rest": 1}, "shares_of_the_highest_filled_state_percent": {"F 2p": 81, "Fe 3d": 17, "Sr 4d": 1, "the rest": 1}, "shares_of_the_lowest_empty_state_percent": {"Fe 3d": 92, "F 2p": 6, "Sr 4d": 1, "the rest": 1}}, "structure": {"cell": {"a": 5.387, "b": 12.084, "c": 8.142, "beta": 90.28}, "sites": [["Sr", "4e", 0.2369, 0.22, 0.4505], ["Sr", "4e", 0.2374, 0.5609, 0.3217], ["Fe", "4e", 0.2803, 0.6248, 0.7825], ["F", "4e", 0.0189, 0.7456, 0.3001], ["F", "4e", 0.0196, 0.6053, 0.594], ["F", "4e", 0.1945, 0.6316, 0.0155], ["F", "4e", 0.2113, 0.0358, 0.283], ["F", "4e", 0.3926, 0.074, 0.6275], ["F", "4e", 0.4833, 0.7337, 0.2927], ["F", "4e", 0.4872, 0.606, 0.5769]], "relaxed_in": "r²SCAN+U (U = 2.5 eV on Fe)", "starting_structure": "a guess, made by putting other elements into another crystal's structure, and relaxing or resizing it with learned potentials"}, "ground_state": {"method": "r²SCAN+U", "program": "our DFT code", "energy_above_hull_meV_per_atom": 10, "magnetic_order": "antiferromagnetic", "kind_of_order_is_decided_in_this_method": false}, "notes_on_the_results": {"notes": ["The remaining notes are on the crystal's structure and ground state.", "The magnetic order is undecided, since the lowest states are too close to rank with confidence."]}, "run_times": {"this_property": ["Our DFT code, r²SCAN+U single point with density of states, 2 runs (40 atoms, 45 k-points, 385-point k-mesh for the density of states, spin-polarised): 8.6 to 9.1 min each on 16 vCPUs (AMD EPYC).", "Of these, the runs added for the analysis of the shells (methods run: r²SCAN+U) used 2.4 vCPU-hours.", "Of these, the runs added for the analysis of the band edges (methods run: r²SCAN+U) used 2.3 vCPU-hours.", "A calculation may also rest on runs that weren't added for it."]}}